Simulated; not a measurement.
{"formula": "Cs8H5F3", "space_group": "R-3m", "property": "refractive index and optical absorption", "method": {"name": "r²SCAN+rVV10 by independent particles, moved to HSE06's gap, without excitons, local fields, phonons or spin–orbit coupling", "program": "dft", "known_error": "In our tests on 54 crystals with direct gaps over 1.2 eV, it missed the refractive index measured below the gap by 3% on average, while Abbe numbers were about a quarter too high, and absorption near the edge was often only half the measured."}, "notes": ["The onsets share the error of HSE06's gap. In our tests on 150 semiconductors to which it gave 1 to 4 eV, HSE06 missed the measured gap by 0.3 eV on average, and was up to about 1 eV too narrow in ionic ones.", "The remaining notes are on the crystal's structure and ground state.", "The gap in r²SCAN+rVV10 is typically 20 to 30% too narrow, by our tests."], "structure": {"cell": {"a": 8.669, "c": 21.319}, "sites": [["Cs", "6c", 0, 0, 0.2544], ["Cs", "18h", 0.163, 0.837, 0.5869], ["H", "3a", 0, 0, 0], ["H", "3b", 0, 0, 0.5], ["H", "9d", 0.5, 0, 0.5], ["F", "9e", 0.5, 0, 0]], "relaxed_in": "r²SCAN+rVV10", "starting_structure": "a calculated one from the Alexandria database"}, "values": {"refractive_index_at_long_wavelengths": 1.65, "electronic_permittivity": 2.72, "refractive_index_at_589_nm": 1.68, "refractive_index_at_589_nm_by_polarisation": {"across c": 1.68, "along c": 1.69}, "birefringence_at_long_wavelengths": 0.003, "birefringence_at_589_nm": 0.003, "abbe_number": 23, "onset_of_direct_absorption_at_1_per_μm_eV": 3.63, "onset_above_band_gap_eV": 0.06, "onset_of_direct_absorption_at_10_per_μm_eV": 4.61, "direct_absorption_at_589_nm_per_μm": 0, "efficiency_of_an_ideal_solar_cell_0.5_μm_thick_by_direct_absorption_percent": 0.7}, "ground_state": {"method": "r²SCAN+rVV10", "program": "dft", "energy_above_hull_meV_per_atom": 8, "magnetic_order": "none"}, "notes_on_the_results": {"notes": ["Every transition is moved up by 0.71 eV, which makes the least direct gap 3.58 eV, as in HSE06. That is also its band gap.", "The transition across r²SCAN+rVV10's least direct gap, at Γ, is weak: its Kane energy 2|p|²/m is 0.58 eV, as a mean over polarisations (0.00 across c and 1.8 along c). The first transition at that point whose mean Kane energy is 1 eV or more lies 0.03 eV higher.", "The polarisations' onsets lie close together: their spread, from where one reaches 1 per μm to where all do, is 0.03 eV.", "Up to 11 eV, the mean ε₂, smoothed by 0.1 eV, has 5 peaks, of which the lowest in energy and the most prominent are 1.7 at 5.1 eV, 2.0 at 6.3 eV, 2.4 at 7.6 eV and 1.7 at 10.5 eV."]}, "run_times": {"this_property": ["HSE06 single point with band energies (16 atoms, 3×3×3 k-mesh, bands at 2 k-points): 14 s on 16 vCPUs (AMD EPYC).", "r²SCAN+rVV10 single point with independent-particle optics (16 atoms, 50 k-points, 131 bands, k·p interpolation between the k-points): 56 s on 4 vCPUs (Intel Xeon).", "r²SCAN+rVV10 single point with independent-particle optics (16 atoms, 50 k-points, 1 k-point for the optics, 35 empty bands): 33 s on 4 vCPUs (Intel Xeon).", "Together these used 9.7 vCPU-minutes."]}}